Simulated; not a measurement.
{"formula": "Zr5SnGe2", "space_group": "I4/mcm", "property": "Bader charges", "method": {"name": "r²SCAN, with Bader's analysis of the density", "program": "our DFT code", "known_error": "In our tests on over 100 crystals, our DFT code's and VASP's mean charges of an element differed by 0.01 e in the median, and by about 0.3 e at most, in perchlorates, where our DFT code's match a calculation with all the electrons."}, "notes": ["A Bader charge is not an oxidation state: in a salt it's usually smaller, and in an alloy it also counts how the atoms share the space.", "Our own script averages the atoms' charges, and gives any maximum of the density on a bond between two like atoms of a non-metal or metalloid to those atoms.", "Electrons between the atoms, as in an electride, count as an atom's unless the density has a maximum there.", "The values leave out spin–orbit coupling."], "values": {"mean_charges_e": {"Zr": 1.06, "Sn": -1.91, "Ge": -1.7}, "mean_basin_volumes_Å3": {"Zr": 17.7, "Sn": 31.0, "Ge": 23.4}}, "structure": {"cell": {"a": 7.217, "c": 12.753}, "sites": [["Zr", "4c", 0, 0, 0], ["Zr", "16l", 0.1594, 0.6594, 0.1464], ["Sn", "4a", 0, 0, 0.25], ["Ge", "8h", 0.3621, 0.8621, 0]], "relaxed_in": "r²SCAN", "starting_structure": "a calculated one from the Alexandria database"}, "ground_state": {"method": "r²SCAN", "program": "our DFT code", "energy_above_hull_meV_per_atom": 27, "magnetic_order": "none"}, "run_times": {"this_property": ["Our DFT code, r²SCAN single point with Bader charges (16 atoms, 256 k-points): 52 s on 4 vCPUs (AMD EPYC)."]}}